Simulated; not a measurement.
{"formula": "BaScNpO6", "space_group": "P-31c", "property": "refractive index and optical absorption", "method": {"name": "r²SCAN with spin–orbit coupling, by independent particles, with the shift that would give HSE06's gap without the coupling, and without excitons, local fields or phonons", "program": "dft", "known_error": "In our tests it missed 15 measured gaps of compounds of Tl, Pb or Bi by 0.4 eV on average, mostly too low, and eight refractive indices were 4% too high."}, "notes": ["Each transition is smeared by 0.1 eV, which limits how well an onset is placed.", "The remaining notes are on the crystal's structure and ground state.", "Where empty 5f levels set the gap, that in r²SCAN can be far narrower than a hybrid functional's, and we haven't tested it against measurement.", "With spin–orbit coupling a gap in r²SCAN is usually too narrow, so it needn't be nearer the real one than the gap without."], "caution": "Some of these results are doubtful; see the notes after them.", "structure": {"cell": {"a": 5.575, "c": 11.174}, "sites": [["Ba", "2b", 0, 0, 0], ["Sc", "2c", "1/3", "2/3", 0.25], ["Np", "2d", "2/3", "1/3", 0.25], ["O", "12i", 0.0126, 0.3872, 0.6516]], "relaxed_in": "r²SCAN", "starting_structure": "a calculated one from the Alexandria database"}, "values": {"refractive_index_at_long_wavelengths": 1.99, "electronic_permittivity": 3.96, "refractive_index_at_589_nm": 2.06, "refractive_index_at_589_nm_by_polarisation": {"across c": 2.11, "along c": 1.96}, "birefringence_at_long_wavelengths": 0.125, "birefringence_at_589_nm": 0.145, "abbe_number": 16, "onset_of_direct_absorption_at_1_per_μm_eV": 2.88, "onset_above_band_gap_eV": 0.05, "onset_of_direct_absorption_at_10_per_μm_eV": 3.97, "direct_absorption_at_589_nm_per_μm": 0, "efficiency_of_an_ideal_solar_cell_0.5_μm_thick_by_direct_absorption_percent": 5.4}, "ground_state": {"method": "r²SCAN", "program": "dft", "energy_above_hull_meV_per_atom": 76, "magnetic_order": "none"}, "notes_on_the_results": {"notes": ["Every transition is moved up by 1.64 eV, which without the coupling would make the least direct gap 3.12 eV, as in HSE06. The coupling narrows r²SCAN's least direct gap by 0.26 eV, to 1.23 eV, which the shift makes 2.86 eV. It narrows r²SCAN's band gap by 0.29 eV, and the same change turns the 3.12 eV in HSE06 into 2.83 eV.", "The polarisations' onsets lie close together: their spread, from where one reaches 1 per μm to where all do, is 0.01 eV.", "Up to 10 eV, the mean ε₂, smoothed by 0.1 eV, has 5 peaks, of which the lowest in energy and the most prominent are 0.37 at 3.1 eV, 3.8 at 5.1 eV, 5.7 at 7.6 eV and 4.9 at 9.0 eV.", "Sunlight (AM1.5G) offers 2.9 mA/cm² above the band gap of 2.83 eV, of which a film 500 nm thick on a mirror, with no reflection at its front, absorbs 2.3. With only the radiative loss of a perfect absorber with that gap, a film's efficiency would be 5.4%. That is as uncertain as the absorption near the edge.", "Without the coupling, by the same functional and shift, absorption would reach 1 per μm at 3.20 eV, which is 0.08 eV above its band gap of 3.12 eV; the index at 589 nm would be 2.06; the Abbe number would be 18.9; a film's efficiency would be 2.5%.", "With an empty 5f shell, the real absorption can begin far under HSE06's gap. UO₃'s begins about 1 eV under it (Wei et al., Chem. Sci. 16, 6744, 2025), and uranyl salts absorb from 2.5 eV (Skrodzki et al., Sci. Rep. 8, 11629, 2018), though our HSE06 gives UO₂F₂ a gap of 5.0 eV. The shift exceeds the unshifted direct gap with the coupling, so the strength of the absorption near the edge is uncertain. r²SCAN misplaces the f levels of Np, so the transitions from or to them are unreliable."]}, "run_times": {"this_property": ["HSE06 single point with band energies (18 atoms, 75 k-points, bands at 4 k-points): 81 s on 16 vCPUs (AMD EPYC).", "r²SCAN+SOC single point with band energies (18 atoms, 32 k-points, with a search for the band edges over many further k-points): 4.9 min on 16 vCPUs (Intel Xeon).", "r²SCAN+SOC single point with independent-particle optics (18 atoms, 48 k-points, 3,072-point k-mesh for the optics, 212 empty bands): 58 min on 32 vCPUs (Intel Xeon).", "r²SCAN single point with independent-particle optics (18 atoms, 48 k-points, 3,072-point k-mesh for the optics, 106 empty bands): 5.1 min on 16 vCPUs (Intel Xeon).", "r²SCAN single point with independent-particle optics (18 atoms, 75 k-points, 106 empty bands, k·p interpolation between the k-points): 10 min on 4 vCPUs (Intel Xeon).", "Together these used 34 vCPU-hours."]}}